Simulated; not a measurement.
{"formula": "MnB4", "space_group": "Pnnm", "property": "relaxed structure and ground state", "method": {"name": "r²SCANh", "program": "dft", "in_general": "The crystal is relaxed with density functional theory in a plane-wave PAW code, using r²SCANh, a hybrid of r²SCAN with a tenth of exact exchange, with spin. DFT starts from a learned potential's guess (PET-MAD or PET-OMat) where that lies near the starting structure, and from the starting structure too where the guess goes far. A few collinear magnetic orders are tried wherever a moment survives, and the relaxation keeps the starting symmetry unless such an order lowers it. All this is at 0 K, for perfectly ordered crystals, without zero-point energy, spin–orbit coupling, a Hubbard U or long-range dispersion forces. Here r²SCAN relaxes each crystal first and searches its magnetic orders. r²SCANh then relaxes it again on a coarser k-mesh, and its energy is corrected to the usual mesh by the change that r²SCAN shows between the two. That leaves an error of about 2 meV per atom in an insulator, and up to 20 in a metal. Where both functionals give a crystal no moments and a gap of over 0.15 eV, and r²SCAN shows that the coarser mesh displaces its structure, that is corrected in the same way.", "caveats": ["In a magnetic alloy or element, r²SCANh has several states of the d orbitals, and one of lower symmetry may lie below this one. In our tests in HSE06 one did in four of eight such metals, by 0.04 to 0.21 eV per atom."]}, "notes": ["r²SCANh began from r²SCAN's result, and ran on a coarser k-mesh. Its energy is corrected to the usual mesh by the change that r²SCAN shows between the two, which in a metal leaves it uncertain by 5 to 20 meV per atom."], "values": {"volume_Å3_per_atom": 7.14, "density_g_per_cm3": 4.56, "formation_energy_eV_per_atom": -0.11, "band_gap_eV": 0.0, "magnetic_order": "antiferromagnetic", "net_spin_moment_μB_per_formula_unit": 0.0, "largest_atomic_spin_moment_μB": 0.84}, "structure": {"cell": {"a": 4.572, "b": 5.328, "c": 2.932}, "sites": [["Mn", "2a", 0, 0, 0], ["B", "4g", 0.1662, 0.3709, 0], ["B", "4g", 0.2358, 0.6845, 0]], "relaxed_in": "r²SCANh", "starting_structure": "a calculated one from the Materials Project", "before_relaxation": {"space_group": "P2_1/c", "cell": {"a": 5.422, "b": 5.327, "c": 5.455, "beta": 114.82}, "sites": [["Mn", "4e", 0.2287, 0.0006, 0.2223], ["B", "4e", 0.1352, 0.6871, 0.362], ["B", "4e", 0.1707, 0.1299, 0.8244], ["B", "4e", 0.3367, 0.6293, 0.1582], ["B", "4e", 0.3706, 0.1814, 0.6255]]}}, "notes_on_the_results": {"notes": ["Relaxed MnB₄: space group Pnnm, 10 atoms in the primitive cell, 7.14 Å³ per atom, 4.56 g/cm³", "The crystal began in space group P2_1/c with 20 atoms in the primitive cell, and ended within 0.03 Å of this higher symmetry.", "Neighbours: Mn has 12 B at 2.00 to 2.23 Å. B1 has 5 B at 1.70 to 2.05 Å and 3 Mn (1 at 2.12 and 2 at 2.23 Å). B2 has 4 B (1 at 1.70, 2 at 1.83 and 1 at 1.86 Å) and 3 Mn (1 at 2.00 and 2 at 2.14 Å). The shortest Mn–Mn distance is 2.93 Å.", "DFT ends in this structure both from the starting structure and from a learned potential's guess. Those two relaxations were in r²SCAN, from whose result r²SCANh went on.", "Formation energy: −0.110 eV per atom, from antiferromagnetic δ-Mn (space group Im-3m, not its usual form) and α-rhombohedral B (space group R-3m).", "Magnetism: antiferromagnetic, with no net moment. Spins are parallel out to 2.93 Å, and opposed in all of the Mn–Mn pairs at 3.80 Å and in none at 4.57 Å. The spins form alternating (010) layers, 2.7 Å apart. The moments within atomic spheres, whose radii are about 0.4 of each atom's shortest bond and so grow with it, are Mn ±0.84 μB. This order is the lowest that a search in r²SCAN found from 26 collinear starts.", "A second start, with a U on the open shells, didn't converge in at least one of the states that were compared. So a lower state may have been missed, which can lie 0.2 eV per atom below this one. In a magnetic alloy or element, r²SCANh has several states of the d orbitals, and one of lower symmetry may lie below this one. In our tests in HSE06 one did in four of eight such metals, by 0.04 to 0.21 eV per atom.", "r²SCAN had relaxed the crystal to 7.20 Å³ per atom.", "The first relaxation, in r²SCAN, raised the symmetry, so r²SCANh was also started from the starting structure. That start ended within 20 meV per atom of the first, which is too near to rank them on these k-meshes. The first one's result is given.", "Band gap (r²SCANh): none, so it is a metal."]}, "run_times": {"this_calculation": ["r²SCAN single point, 3 runs (20 atoms): from 7 s (96 k-points) to 23 s (72 k-points, spin-polarised) on 4 vCPUs, summing to 41 s.", "r²SCAN single point, 59 runs: from 4 s (20 atoms, 264 k-points, light settings) to 55 s (20 atoms, 252 k-points, spin-polarised, light settings) on 16 vCPUs, summing to 14 min.", "r²SCAN relaxation, 6 runs (20 atoms): from 6 s (5×5×5 k-mesh, 2 steps) to 44 s (252 k-points, spin-polarised, 10 steps) on 16 vCPUs (AMD EPYC), summing to 2.9 min.", "r²SCANh single point, 3 runs (20 atoms, 96 k-points, spin-polarised): 4.2 to 17 min each on 16 vCPUs, summing to 30 min.", "r²SCANh single point, with its SCF unconverged, 2 runs (20 atoms, 96 k-points, spin-polarised): 2.6 to 5.6 min each on 16 vCPUs (AMD EPYC).", "r²SCANh single point, 5 runs (20 atoms, 96 k-points): from 22 s to 2.9 min (spin-polarised) on 16 vCPUs, summing to 7.0 min.", "r²SCANh relaxation, 2 runs (20 atoms, 96 k-points, spin-polarised): 17 min (6 steps) and 64 min (9 steps) on 16 vCPUs.", "r²SCANh relaxation (20 atoms, 96 k-points, 6 steps): 76 s on 16 vCPUs (Intel Xeon).", "Together these used 39 vCPU-hours."]}}